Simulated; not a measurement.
{"guest": "Zn", "face": "θ-CuAl₂(001)", "about": "Zn in place of Cu, from the face inwards. That bears on whether it gathers at the face of a growing film of CuAl2, or is buried in it. The face was cut from the crystal with a = 6.04, c = 4.87 Å, with Al outermost.", "method": "Plane-wave PAW DFT in VASP 6.6.1, with its usual datasets at 450 eV. rev-vdW-DF2 made the structures, from the proposals of the learned potential PET-MAD. RPBE, BEEF-vdW and r²SCAN+rVV10 are single points on those, with all lengths scaled to each one's own lattice. The face is an ideal one, in a small cell with no other defect, and energies are electronic unless they say otherwise. The slab is Al48Cu20, 11.9 Å thick with its lowest 24 atoms held, in a cell of 0.73 nm² by 25.7 Å. Its k-mesh is 3×3 for structures and 4×4 shifted for energies, which are extrapolated from a Gaussian smearing of 0.2 eV, and have a dipole correction. The slab's runs have no spin, and each state was tested for a magnet from one start in rev-vdW-DF2. Against rev-vdW-DF2's, lengths are +1.1% in RPBE, +0.4% in BEEF-vdW, -1.1% in r²SCAN+rVV10. The guest is counted from solid Zn, and the atom that it replaces from solid Cu, which needn't be in equilibrium with this compound.", "search": "One Cu atom was replaced in each of 2 of its planes. At each site, PET-MAD relaxed 32 starts up to 1.5 Å off the site, and DFT the lowest one or two that stayed within 2.4 Å of it and left the other atoms on theirs. Any structure in which whole planes of the film had slid was set aside, even if lower, since these values are for the unfaulted film. The guest may be lower between the atoms, on top of the face, or where a neighbour has filled the site, none of which is sought here, and nor is any barrier.", "known_errors": ["Our check against measurements, mostly quoted ones, had only lone atoms in pure metals, with no halogen and only two on a lattice site. It added the interstitials' zero-point energies. For the deepest H's energy against the enthalpy of solution in the bulk, in 14 cases (H), rev-vdW-DF2 was off by a mean 0.11 eV (24% of their mean size), and by 21% in the changes between them, which met our mark. The first figure is 42% in RPBE, 52% in BEEF-vdW and 23% in r²SCAN+rVV10. For the face's state against the deepest, beside the enthalpy of segregation, in 15 cases (C, S, Si and H), rev-vdW-DF2 was off by a mean 0.29 eV (23% of their mean size), and by 56% in the changes between them, which missed our mark. The first figure is 25% in RPBE, 25% in BEEF-vdW and 30% in r²SCAN+rVV10. Those on a lattice site were off by 0.70 eV (50%) and 0.75 eV (79%), against measurements that we had marked beforehand as weak.", "In random samples, the differences between a case's states and tops moved by a mean 0.01 eV (1% of their mean size) and at most 0.10 eV, in 174 cases, with two more k-points each way in rev-vdW-DF2. Lone atoms' formation energies then moved by a mean 0.01 eV (1% of their mean size) and at most 0.14 eV, in 171 cases. The Bader charges' grid wasn't tested.", "Our DFT code, a second code with its own datasets, differed on the energies between states and tops by a mean 0.02 eV (1% of their mean size) and at most 0.14 eV, in 122 cases, and in r²SCAN+rVV10 by a mean 0.02 eV (1% of their mean size) and at most 0.15 eV, in 122 cases. It didn't repeat the formation energies.", "On lattice sites, a larger slab moved those differences in rev-vdW-DF2 by a mean 0.11 eV (13% of their mean size) and at most 0.53 eV, in 18 cases, and the formation energies by a mean 0.09 eV (5% of their mean size) and at most 0.59 eV, in 20 cases.", "Between the atoms, a larger slab moved those differences in rev-vdW-DF2 by a mean 0.08 eV (4% of their mean size) and at most 0.37 eV, in 9 cases, and the formation energies by a mean 0.05 eV (4% of their mean size) and at most 0.20 eV, in 9 cases.", "With three times the starts, on the same potential, 1 of 119 states and 1 of 15 tops were new or over 0.05 eV lower."], "sites": [{"site_under_the_outermost_atoms_Å": 1.0, "the_guest_lies": "in the site", "formation_energy_eV": {"rev-vdW-DF2": 0.49, "RPBE": 0.5, "BEEF-vdW": 0.5, "r²SCAN+rVV10": 0.54, "range": "0.05 eV, 10% of their mean size", "signs": "agree"}, "energy_over_that_at_3.5_Å_eV": {"rev-vdW-DF2": -0.14, "RPBE": -0.15, "BEEF-vdW": -0.16, "r²SCAN+rVV10": -0.14, "range": "0.02 eV, 14% of their mean size", "signs": "agree"}, "in_rev-vdW-DF2": {"move_off_the_site_Å": 0.27, "height_over_the_clean_face's_outermost_atoms_Å": -0.71, "nearest_neighbours_Å": {"Al": [2.56, 2.56, 2.56, 2.57, 2.77, 2.77, 2.77, 2.77], "Cu": [2.64]}, "bader_charge_e": -1.27, "largest_move_of_a_film_atom_Å": 0.19, "it_and_its_neighbours_Å": "Zn 0.00 0.00 -0.71; Al 0.96 -2.26 0.02; Al -0.96 2.26 0.03; Al -2.26 -0.97 0.02; Al 2.26 0.97 0.03; Cu 0.00 0.00 -3.35; Al -2.16 0.78 -2.25; Al 2.17 -0.78 -2.25; Al 0.78 2.17 -2.25; Al -0.78 -2.17 -2.25"}}, {"site_under_the_outermost_atoms_Å": 3.5, "the_guest_lies": "in the site", "formation_energy_eV": {"rev-vdW-DF2": 0.63, "RPBE": 0.65, "BEEF-vdW": 0.65, "r²SCAN+rVV10": 0.68, "range": "0.05 eV, 8% of their mean size", "signs": "agree"}, "in_rev-vdW-DF2": {"move_off_the_site_Å": 0.04, "height_over_the_clean_face's_outermost_atoms_Å": -3.42, "nearest_neighbours_Å": {"Cu": [2.43, 2.48], "Al": [2.62, 2.62, 2.62, 2.62, 2.66, 2.66, 2.66, 2.66]}, "bader_charge_e": -1.27, "largest_move_of_a_film_atom_Å": 0.09, "it_and_its_neighbours_Å": "Zn 0.00 0.00 -3.42; Cu 0.00 0.00 -5.86; Cu 0.00 0.00 -0.94; Al -2.19 -0.80 -2.23; Al -0.80 2.20 -2.24; Al 0.81 -2.19 -2.23; Al 2.19 0.81 -2.24; Al -0.81 -2.18 -4.72; Al -2.18 0.81 -4.72; Al 2.18 -0.80 -4.72; Al 0.80 2.18 -4.72"}}], "run_times": ["rev-vdW-DF2 single points on a crystal at several volumes in VASP, 3 runs (1 to 6 atoms): 406 to 532 s each on 16 vCPUs (AMD EPYC).", "RPBE single points on a crystal at several volumes in VASP, 3 runs (1 to 6 atoms): 24 to 125 s each on 16 vCPUs (AMD EPYC).", "BEEF-vdW single points on a crystal at several volumes in VASP, 3 runs (1 to 6 atoms): 263 to 625 s each on 16 vCPUs (AMD EPYC, Intel Xeon).", "r²SCAN+rVV10 single points on a crystal at several volumes in VASP, 3 runs (1 to 6 atoms): 81 to 693 s each on 16 vCPUs (AMD EPYC).", "a search with the learned potential PET-MAD, 3 runs (68 atoms): 65 to 80 s each on 16 vCPUs (AMD EPYC).", "rev-vdW-DF2 relaxation of a slab in VASP, with the learned potential PET-MAD choosing the steps, 5 runs (68 atoms): 440 to 927 s each on 16 vCPUs (AMD EPYC, Intel Xeon).", "rev-vdW-DF2 single point on a slab in VASP, with Bader's charges by critic2, 3 runs (68 atoms): 291 to 542 s each on 16 vCPUs (AMD EPYC).", "RPBE, BEEF-vdW and r²SCAN+rVV10 single points on a slab in VASP, 3 runs (68 atoms): 2,109 to 3,647 s each on 16 vCPUs (AMD EPYC, Intel Xeon).", "rev-vdW-DF2 test for spin in VASP, 3 runs (68 atoms): 1,369 to 8,266 s each on 16 vCPUs (AMD EPYC, Intel Xeon)."]}